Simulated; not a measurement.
{"material": "amorphous SiO₂/largely crystalline HfO₂ with an oxide layer of 75% W and 25% Rb", "family": "dipole layers between amorphous silica and largely crystalline hafnia", "design": {"dopant": "W", "codopant": "Rb", "share": 25}, "added_cations_1e14_per_cm2": {"Rb": 1.81, "W": 5.44}, "method": "Learned potentials made this structure. NEP89 quenched the two films, and PET-MAD relaxed them, and then, with every mass set to 25 u, melted the middle of the stack at 5000 K, held it at 3200 K for 4.5 ps, cooled it to 1400 K in 9 ps and then to 100 K, and relaxed it. r²SCAN at 500 eV (PAW, Γ point, dipole correction) then relaxed it for up to 12 steps, towards 0.12 eV/Å. Atoms tagged 0 stayed where the potentials put them, and those tagged 2 moved as one body. The undoped stacks' and crystalline oxides' values were calculated beforehand in the DFT code, with the same PAW files. A threshold shift is the vacuum step of a blank, which is the same stack with a layer of HfO₂, less this stack's.", "check_against_measurements": "This method missed its check: for six elements, differences between mean shifts were 0.32 V off, where 0.25 was allowed and predicting no change gives 0.44. That supports a large change's direction, and not its size. The other quantities are unchecked. No measured shift was compared for Rb. No measured shift was compared for W.", "limits": "There is no silicon channel, gate metal or fixed charge, and the layer was put at the interface by hand. The potentials have no explicit long-range electrostatics. PET-MAD's energies favour large dipoles more than r²SCAN's do, so it probably exaggerates differences between layers. The slab's free faces can set its gap. The melt's height is fixed by an assumed volume for each oxide, which the added thickness mostly repeats.", "note": "This is one small glass. Its step scatters from glass to glass by 0.6 to 1.2 V, depending on the layer, so only the mean of many is a prediction. A state's shares are as the DFT code divides it among the atoms, and another division would give other shares.", "zero_of_the_shifts": "The blank only adds HfO₂ to HfO₂, which should shift nothing, yet its vacuum step lies 0.26 ± 0.05 V from that of the stack with no layer, for an unknown cause. So the zero of these shifts is unsure by about that much, and those from the blank were mostly more negative than the measured ones.", "threshold_shift_of_all_cells_V": {"mean": -0.943, "standard_error": 0.091, "cells": 125, "mean_from_the_stack_with_no_layer": -0.665}, "r2SCAN": {"vacuum_step_hafnia_less_silica_eV": -1.014, "slab_gap_eV": 2.541, "highest_filled_state_shares": {"O": 0.93, "Si": 0.07, "Hf": 0.0, "W": 0.0, "Rb": 0.0}, "lowest_empty_state_shares": {"O": 0.42, "Si": 0.02, "Hf": 0.02, "W": 0.54, "Rb": 0.0}, "threshold_shift_V": -0.763, "largest_force_left_eV_per_angstrom": 0.116, "dopants": {"Rb": {"effective_coordination_number": 6.3, "oxygen_bond_angstrom": 2.916, "share_of_its_oxygens_on_Si": 0.3, "share_of_its_oxygens_on_Hf": 0.2}, "W": {"effective_coordination_number": 4.09, "oxygen_bond_angstrom": 1.801, "share_of_its_oxygens_on_Si": 0.19, "share_of_its_oxygens_on_Hf": 0.54}}, "Si_O_Si_bridges": 45, "oxygens_on_one_Si": 6, "O_O_bonds": 0}, "structure_from_the_learned_potentials": {"cell_angstrom": [10.5, 10.5, 31.0], "elements": "O O Si O Si Si Si O O O O Si O O O O O O O Si O Si O Si O Si Si O O Si O Si O O O O O Si O O Si O Si Si O O Si O O O O Si Si O O O Si O Si O O O O O O O O Si O Si Si O O O O O Hf O O Hf Hf Hf O O Hf O O O O O Hf O O Hf Hf Hf Hf O O O O O Hf O Hf O O O Hf O O O O O O O Hf Hf Hf Hf Hf O Hf Hf O O O O O O Hf O O Hf O O O Hf O O Hf O O O O O O O W Rb O W O O O O O O O O O Rb O W W O O W O O W", "tags": "101011100100100101101010100100100100001110111010000001001110011101100010112121111111211222211212121111211221211222221111112121111111211112211111111111111111111111111111111", "positions_angstrom": [[3.582, 1.207, 10.047], [4.858, 1.587, 7.724], [4.995, 6.884, 9.604], [4.294, 5.002, 6.803], [10.477, 2.293, 11.688], [2.909, 1.104, 11.505], [5.402, 7.054, 13.984], [9.667, 4.363, 6.207], [8.791, 8.791, 8.35], [1.373, 1.566, 11.42], [9.619, 6.216, 7.87], [8.195, 3.984, 6.828], [4.187, 5.939, 10.651], [8.882, 0.385, 5.256], [7.023, 5.058, 6.472], [10.003, 3.07, 10.346], [2.601, 3.229, 5.991], [8.0, 7.474, 11.755], [7.531, 2.316, 10.589], [2.325, 1.642, 6.092], [0.894, 5.078, 14.575], [7.65, 1.052, 6.102], [2.981, 10.14, 12.172], [9.894, 7.629, 8.607], [5.945, 8.257, 13.06], [5.708, 5.776, 7.06], [1.197, 8.036, 6.331], [10.095, 5.941, 12.435], [0.794, 8.129, 7.928], [0.125, 5.529, 6.777], [5.816, 8.046, 10.414], [8.999, 10.402, 8.356], [2.305, 1.253, 7.695], [4.233, 6.209, 13.245], [0.942, 1.291, 5.349], [7.701, 0.554, 7.654], [5.988, 5.991, 8.647], [3.509, 1.893, 8.602], [7.196, 10.113, 11.531], [4.421, 4.919, 16.854], [3.251, 6.205, 11.941], [0.524, 9.231, 5.478], [6.772, 8.51, 11.659], [1.882, 8.943, 12.486], [5.332, 3.608, 14.665], [8.339, 3.732, 8.425], [0.698, 4.904, 12.986], [3.242, 3.494, 8.611], [4.696, 9.592, 7.168], [5.389, 7.23, 6.398], [7.774, 2.646, 6.049], [4.857, 0.524, 6.467], [4.173, 8.086, 7.076], [8.312, 5.04, 10.715], [3.883, 7.493, 8.569], [3.593, 0.827, 5.483], [8.483, 3.57, 10.014], [6.461, 6.029, 14.666], [9.094, 6.395, 11.251], [1.544, 5.079, 7.437], [6.196, 0.616, 5.568], [9.26, 1.312, 12.223], [1.572, 7.726, 19.218], [9.978, 7.183, 10.15], [0.556, 6.672, 5.71], [9.129, 0.358, 9.873], [2.12, 5.073, 12.194], [10.387, 0.167, 5.836], [2.803, 8.039, 6.215], [2.924, 4.26, 7.206], [8.176, 0.858, 11.074], [10.269, 0.291, 7.446], [4.966, 2.906, 22.53], [7.463, 2.944, 21.309], [6.06, 4.67, 23.92], [2.448, 2.968, 14.81], [1.785, 6.416, 24.897], [5.017, 6.415, 22.443], [3.0, 4.74, 21.184], [1.55, 6.413, 21.062], [3.438, 4.462, 18.894], [3.541, 8.431, 19.258], [2.803, 8.986, 17.08], [8.427, 8.164, 22.94], [9.47, 1.167, 24.675], [8.495, 1.183, 22.912], [2.69, 2.546, 19.796], [6.058, 1.169, 23.928], [8.256, 2.917, 25.022], [3.114, 8.168, 24.859], [6.948, 6.422, 23.302], [10.278, 4.825, 17.089], [2.2, 3.728, 17.286], [1.785, 9.913, 24.901], [4.056, 8.134, 23.024], [6.948, 2.918, 23.303], [1.364, 3.151, 21.224], [8.254, 6.412, 25.018], [7.472, 6.474, 21.242], [2.642, 1.091, 17.368], [7.94, 8.362, 19.14], [0.394, 8.013, 21.739], [9.472, 4.668, 24.662], [9.503, 7.452, 17.214], [6.506, 2.875, 19.424], [3.11, 1.165, 24.848], [0.033, 2.909, 23.959], [3.005, 8.114, 21.222], [6.948, 9.919, 23.306], [8.424, 4.688, 22.921], [2.531, 6.431, 23.049], [8.253, 9.913, 25.028], [0.032, 6.415, 23.962], [0.032, 9.913, 23.97], [6.057, 8.169, 23.929], [0.745, 4.662, 25.735], [4.028, 4.686, 22.979], [4.114, 1.168, 23.111], [6.462, 10.027, 19.461], [8.928, 4.697, 20.898], [6.21, 6.32, 19.511], [7.518, 9.918, 21.314], [9.47, 8.168, 24.671], [8.947, 8.184, 20.898], [3.112, 4.669, 24.847], [5.485, 8.241, 19.993], [9.686, 10.247, 17.311], [2.51, 10.026, 23.006], [9.942, 2.995, 20.35], [7.836, 1.279, 19.282], [0.358, 6.457, 18.178], [4.969, 9.923, 22.52], [0.745, 1.168, 25.744], [9.068, 1.208, 20.899], [4.457, 0.956, 14.966], [4.715, 2.637, 18.2], [0.406, 4.859, 21.788], [1.784, 2.914, 24.895], [0.744, 8.162, 25.742], [9.941, 9.929, 20.393], [1.308, 9.803, 21.3], [1.542, 5.135, 19.317], [4.067, 6.482, 18.882], [2.506, 2.818, 22.98], [5.285, 4.526, 19.882], [0.397, 9.271, 12.313], [9.843, 6.42, 19.996], [2.148, 8.627, 14.229], [8.489, 9.024, 17.107], [7.272, 1.306, 15.487], [6.57, 6.322, 17.461], [6.064, 5.049, 16.279], [6.901, 9.946, 17.508], [0.693, 1.227, 21.618], [8.21, 9.042, 15.378], [4.582, 10.067, 18.437], [10.461, 2.456, 15.856], [0.182, 3.383, 12.845], [2.545, 7.633, 11.8], [3.803, 2.129, 12.43], [2.628, 10.372, 19.915], [10.495, 0.07, 14.654], [4.606, 7.642, 15.333], [3.628, 1.186, 18.751], [2.832, 7.91, 15.742], [7.693, 4.66, 19.324], [5.382, 1.224, 20.154], [0.906, 3.873, 16.068], [6.961, 3.675, 16.902], [1.889, 6.603, 16.462], [4.031, 2.459, 14.248]]}, "structure_after_r2SCAN": {"cell_angstrom": [10.5, 10.5, 31.0], "elements": "O O Si O Si Si Si O O O O Si O O O O O O O Si O Si O Si O Si Si O O Si O Si O O O O O Si O O Si O Si Si O O Si O O O O Si Si O O O Si O Si O O O O O O O O Si O Si Si O O O O O Hf O O Hf Hf Hf O O Hf O O O O O Hf O O Hf Hf Hf Hf O O O O O Hf O Hf O O O Hf O O O O O O O Hf Hf Hf Hf Hf O Hf Hf O O O O O O Hf O O Hf O O O Hf O O Hf O O O O O O O W Rb O W O O O O O O O O O Rb O W W O O W O O W", "tags": "101011100100100101101010100100100100001110111010000001001110011101100010112121111111211222211212121111211221211222221111112121111111211112211111111111111111111111111111111", "positions_angstrom": [[3.637, 1.303, 10.085], [4.858, 1.587, 7.724], [5.035, 6.946, 9.596], [4.294, 5.002, 6.803], [10.547, 2.479, 11.707], [2.997, 1.345, 11.567], [5.396, 7.308, 13.96], [9.667, 4.363, 6.207], [8.791, 8.791, 8.35], [1.46, 1.799, 11.419], [9.619, 6.216, 7.87], [8.195, 3.984, 6.828], [4.244, 6.089, 10.72], [8.882, 0.385, 5.256], [7.023, 5.058, 6.472], [10.039, 3.244, 10.371], [2.601, 3.229, 5.991], [7.988, 7.574, 11.727], [7.587, 2.398, 10.61], [2.325, 1.642, 6.092], [0.95, 5.43, 14.548], [7.65, 1.052, 6.102], [3.057, 10.406, 12.284], [9.894, 7.629, 8.607], [5.913, 8.443, 12.951], [5.708, 5.776, 7.06], [1.197, 8.036, 6.331], [10.026, 6.031, 12.447], [0.794, 8.129, 7.928], [0.125, 5.529, 6.777], [5.881, 8.156, 10.307], [8.999, 10.402, 8.356], [2.305, 1.253, 7.695], [4.227, 6.398, 13.304], [0.942, 1.291, 5.349], [7.701, 0.554, 7.654], [5.988, 5.991, 8.647], [3.509, 1.893, 8.602], [7.261, 10.221, 11.485], [4.414, 5.524, 16.787], [3.277, 6.427, 11.975], [0.524, 9.231, 5.478], [6.79, 8.637, 11.585], [1.952, 9.196, 12.512], [5.42, 3.928, 14.744], [8.339, 3.732, 8.425], [0.72, 5.104, 12.992], [3.242, 3.494, 8.611], [4.696, 9.592, 7.168], [5.389, 7.23, 6.398], [7.774, 2.646, 6.049], [4.857, 0.524, 6.467], [4.173, 8.086, 7.076], [8.27, 5.136, 10.684], [3.883, 7.493, 8.569], [3.593, 0.827, 5.483], [8.499, 3.66, 10.019], [6.513, 6.354, 14.647], [9.062, 6.474, 11.242], [1.544, 5.079, 7.437], [6.196, 0.616, 5.568], [9.353, 1.453, 12.202], [1.6, 8.29, 19.174], [9.993, 7.218, 10.151], [0.556, 6.672, 5.71], [9.178, 0.429, 9.846], [2.106, 5.326, 12.158], [10.387, 0.167, 5.836], [2.803, 8.039, 6.215], [2.924, 4.26, 7.206], [8.268, 0.95, 11.071], [10.269, 0.291, 7.446], [4.945, 3.664, 22.522], [7.456, 3.684, 21.296], [6.024, 5.433, 23.919], [2.559, 3.384, 14.929], [1.749, 7.179, 24.895], [4.986, 7.179, 22.452], [3.008, 5.502, 21.179], [1.513, 7.137, 21.082], [3.443, 5.13, 18.988], [3.536, 9.092, 19.254], [2.903, 9.509, 17.005], [8.4, 8.921, 22.936], [9.434, 1.931, 24.673], [8.452, 1.926, 22.913], [2.712, 3.205, 19.9], [6.023, 1.932, 23.926], [8.22, 3.68, 25.02], [3.079, 8.931, 24.857], [6.912, 7.185, 23.3], [10.282, 5.378, 17.061], [2.23, 4.352, 17.381], [1.75, 10.676, 24.899], [4.022, 8.898, 23.022], [6.913, 3.682, 23.301], [1.324, 3.909, 21.209], [8.218, 7.175, 25.016], [7.457, 7.211, 21.255], [2.69, 1.748, 17.405], [7.925, 9.014, 19.125], [0.374, 8.763, 21.731], [9.436, 5.431, 24.66], [9.521, 8.056, 17.25], [6.527, 3.615, 19.349], [3.075, 1.929, 24.846], [-0.002, 3.673, 23.957], [2.981, 8.833, 21.208], [6.913, 10.683, 23.304], [8.371, 5.436, 22.938], [2.502, 7.185, 23.052], [8.218, 10.677, 25.026], [-0.003, 7.178, 23.96], [-0.003, 10.677, 23.968], [6.022, 8.933, 23.927], [0.71, 5.426, 25.733], [4.007, 5.446, 22.995], [4.085, 1.937, 23.119], [6.468, 10.722, 19.422], [8.904, 5.428, 20.938], [6.225, 7.028, 19.501], [7.486, 10.643, 21.298], [9.435, 8.931, 24.669], [8.932, 8.917, 20.904], [3.077, 5.433, 24.845], [5.477, 8.934, 19.984], [9.776, 10.844, 17.336], [2.482, 10.774, 23.005], [9.913, 3.742, 20.353], [7.839, 2.0, 19.27], [0.334, 7.008, 18.212], [4.937, 10.692, 22.513], [0.709, 1.931, 25.742], [9.038, 1.956, 20.9], [4.492, 1.312, 15.066], [4.638, 3.389, 18.268], [0.371, 5.597, 21.85], [1.748, 3.678, 24.893], [0.708, 8.925, 25.74], [9.908, 10.665, 20.397], [1.273, 10.563, 21.312], [1.463, 5.686, 19.411], [4.097, 7.147, 18.831], [2.478, 3.594, 22.982], [5.317, 5.237, 19.922], [0.471, 9.522, 12.309], [9.848, 7.131, 20.028], [2.176, 8.908, 14.241], [8.544, 9.659, 17.123], [7.571, 2.014, 15.499], [6.569, 6.897, 17.42], [6.083, 5.55, 16.339], [6.972, 10.634, 17.482], [0.651, 1.978, 21.619], [8.312, 9.66, 15.387], [4.579, 10.736, 18.445], [10.551, 2.924, 15.989], [0.258, 3.55, 12.895], [2.653, 7.895, 11.83], [3.848, 2.413, 12.483], [2.586, 11.044, 19.901], [10.755, 0.517, 14.72], [4.66, 8.001, 15.279], [3.643, 1.863, 18.811], [2.908, 8.309, 15.774], [7.714, 5.422, 19.328], [5.389, 1.92, 20.087], [0.957, 4.377, 16.146], [6.876, 4.178, 17.15], [1.91, 7.063, 16.513], [4.101, 2.804, 14.316]]}, "run_times": ["melt and quench of 2 cells with the learned potential PET-MAD, 64 runs (171 atoms): 2,789 to 5,677 s each on 4 vCPUs (AMD EPYC, Intel Xeon).", "r²SCAN relaxation, 128 runs (171 atoms): 146 to 1,477 s each on 16 vCPUs (AMD EPYC, Intel Xeon).", "HSE06 single point, 4 runs (171 atoms): 483 to 1,180 s each on 16 vCPUs (AMD EPYC, Intel Xeon)."]}